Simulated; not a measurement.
{"formula": "C20H26N4", "space_group": "P-1", "property": "electric field gradients and quadrupole couplings", "method": {"name": "r²SCAN+rVV10", "program": "dft", "known_error": "In our tests on 74 crystals, 83 quadrupole couplings of various elements lay typically 10% from the measured ones, and within 25% four times in five, though small ones can be far off."}, "notes": ["The gradients are for atoms at rest. Vzz is the tensor's principal value of largest size. A coupling is the size of eQVzz/h, for the isotope's tabulated quadrupole moment Q (Stone, IAEA, INDC(NDS)-0833, 2021). A site's number counts its element's sites in the structure's order.", "Our tests had no ²H, and no ¹⁴N in a molecule. Where water or a CH₃, NH₃ or NH₄ group turns, a measured coupling is an average, and can be far smaller.", "The remaining notes are on the crystal's structure and ground state.", "In a crystal of molecules, the gap in r²SCAN+rVV10 was typically 35 to 45% narrower than by G₀W₀ in our tests."], "caution": "Some of these results are doubtful; see the notes after them.", "values": {"sites": {"C1": {"Vzz_1e21_V_per_m2": 1.63, "asymmetry": 0.91}, "C2": {"Vzz_1e21_V_per_m2": 1.22, "asymmetry": 0.25}, "C3": {"Vzz_1e21_V_per_m2": 0.71, "asymmetry": 0.15}, "C4": {"Vzz_1e21_V_per_m2": -2.08, "asymmetry": 0.37}, "C5": {"Vzz_1e21_V_per_m2": 2.91, "asymmetry": 0.11}, "C6": {"Vzz_1e21_V_per_m2": 3.49, "asymmetry": 0.09}, "C7": {"Vzz_1e21_V_per_m2": 1.01, "asymmetry": 0.56}, "C8": {"Vzz_1e21_V_per_m2": 2.24, "asymmetry": 0.72}, "C9": {"Vzz_1e21_V_per_m2": 2.95, "asymmetry": 0.1}, "C10": {"Vzz_1e21_V_per_m2": 0.87, "asymmetry": 0.2}, "H1": {"Vzz_1e21_V_per_m2": 2.77, "asymmetry": 0.02, "isotope": "2H", "quadrupole_coupling_size_MHz": 0.191, "highest_NQR_line_MHz": 0.145}, "H2": {"Vzz_1e21_V_per_m2": 3.02, "asymmetry": 0.07, "isotope": "2H", "quadrupole_coupling_size_MHz": 0.209, "highest_NQR_line_MHz": 0.16}, "H3": {"Vzz_1e21_V_per_m2": 2.93, "asymmetry": 0.07, "isotope": "2H", "quadrupole_coupling_size_MHz": 0.202, "highest_NQR_line_MHz": 0.155}, "H4": {"Vzz_1e21_V_per_m2": 2.83, "asymmetry": 0.06, "isotope": "2H", "quadrupole_coupling_size_MHz": 0.196, "highest_NQR_line_MHz": 0.15}, "H5": {"Vzz_1e21_V_per_m2": 2.79, "asymmetry": 0.03, "isotope": "2H", "quadrupole_coupling_size_MHz": 0.193, "highest_NQR_line_MHz": 0.146}, "H6": {"Vzz_1e21_V_per_m2": 2.76, "asymmetry": 0.04, "isotope": "2H", "quadrupole_coupling_size_MHz": 0.191, "highest_NQR_line_MHz": 0.145}, "H7": {"Vzz_1e21_V_per_m2": 2.77, "asymmetry": 0.02, "isotope": "2H", "quadrupole_coupling_size_MHz": 0.191, "highest_NQR_line_MHz": 0.144}, "H8": {"Vzz_1e21_V_per_m2": 2.73, "asymmetry": 0.03, "isotope": "2H", "quadrupole_coupling_size_MHz": 0.188, "highest_NQR_line_MHz": 0.143}, "H9": {"Vzz_1e21_V_per_m2": 2.78, "asymmetry": 0.04, "isotope": "2H", "quadrupole_coupling_size_MHz": 0.192, "highest_NQR_line_MHz": 0.146}, "H10": {"Vzz_1e21_V_per_m2": 2.87, "asymmetry": 0.06, "isotope": "2H", "quadrupole_coupling_size_MHz": 0.199, "highest_NQR_line_MHz": 0.152}, "H11": {"Vzz_1e21_V_per_m2": 2.8, "asymmetry": 0.04, "isotope": "2H", "quadrupole_coupling_size_MHz": 0.194, "highest_NQR_line_MHz": 0.147}, "H12": {"Vzz_1e21_V_per_m2": 2.83, "asymmetry": 0.03, "isotope": "2H", "quadrupole_coupling_size_MHz": 0.196, "highest_NQR_line_MHz": 0.148}, "H13": {"Vzz_1e21_V_per_m2": 2.77, "asymmetry": 0.04, "isotope": "2H", "quadrupole_coupling_size_MHz": 0.192, "highest_NQR_line_MHz": 0.146}, "N1": {"Vzz_1e21_V_per_m2": -9.24, "asymmetry": 0.71, "Vzz_axis": "at 35° to its shortest bond (to C)", "isotope": "14N", "quadrupole_coupling_size_MHz": 4.57, "highest_NQR_line_MHz": 4.23}, "N2": {"Vzz_1e21_V_per_m2": -6.47, "asymmetry": 0.46, "Vzz_axis": "at 89° to its shortest bond (to N)", "isotope": "14N", "quadrupole_coupling_size_MHz": 3.2, "highest_NQR_line_MHz": 2.77}}}, "structure": {"cell": {"a": 6.785, "b": 7.72, "c": 9.708, "alpha": 67.97, "beta": 90.55, "gamma": 64.77}, "sites": [["C", "2i", 0.0136, 0.3966, 0.3772], ["C", "2i", 0.1092, 0.5123, 0.2821], ["C", "2i", 0.176, 0.0268, 0.1297], ["C", "2i", 0.2488, 0.3811, 0.2208], ["C", "2i", 0.3114, 0.4907, 0.9548], ["C", "2i", 0.3357, 0.0021, 0.2562], ["C", "2i", 0.3676, 0.8164, 0.4033], ["C", "2i", 0.3802, 0.4359, 0.1078], ["C", "2i", 0.4304, 0.5532, 0.8484], ["C", "2i", 0.4377, 0.0368, 0.7855], ["H", "2i", 0.0155, 0.0518, 0.1619], ["H", "2i", 0.0817, 0.67, 0.258], ["H", "2i", 0.1063, 0.5581, 0.5544], ["H", "2i", 0.163, 0.4859, 0.9182], ["H", "2i", 0.1484, 0.1606, 0.0239], ["H", "2i", 0.2104, 0.8392, 0.4395], ["H", "2i", 0.2459, 0.8845, 0.1091], ["H", "2i", 0.329, 0.0393, 0.7001], ["H", "2i", 0.3614, 0.1912, 0.7888], ["H", "2i", 0.3725, 0.5993, 0.7297], ["H", "2i", 0.439, 0.6734, 0.3838], ["H", "2i", 0.4493, 0.9207, 0.8963], ["H", "2i", 0.4828, 0.797, 0.4939], ["N", "2i", 0.0884, 0.2073, 0.3773], ["N", "2i", 0.2333, 0.1974, 0.2829]], "relaxed_in": "r²SCAN+rVV10", "starting_structure": "a measured one from the Crystallography Open Database"}, "ground_state": {"method": "r²SCAN+rVV10", "program": "dft", "energy_above_hull_meV_per_atom": 154, "magnetic_order": "none"}, "notes_on_the_results": {"notes": ["By Löwdin's projections, N1's p orbital along the axis of Vzz holds 1.54 electrons, and the two across it 1.12 each on average; N2's p orbital along the axis of Vzz holds 1.47 electrons, and the two across it 1.13 each on average. These counts move charge from anions to cations, so they compare only between sites with like neighbours, and to about 0.03 electron. In our tests such counts followed large changes of a gradient, but not always those of about 10%.", "Where the asymmetry is near 1, Vzz's sign and axis say little.", "The remaining notes are on the crystal's structure and ground state.", "Its volume ends 8% smaller than in the measured structure from which it began. The calculation leaves out thermal and zero-point expansion."]}, "run_times": {"this_property": ["r²SCAN+rVV10 single point with electric field gradients (50 atoms, 100 k-points): 21 s on 16 vCPUs (AMD EPYC).", "r²SCAN+rVV10 single point (50 atoms, 100 k-points): 25 s on 16 vCPUs (AMD EPYC).", "Together these used 12 vCPU-minutes."]}}